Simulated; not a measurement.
{"formula": "C2H15MgNO11S", "space_group": "P-1", "property": "Bader charges", "method": {"name": "r²SCAN+rVV10, with Bader's analysis of the density", "program": "our DFT code", "known_error": "In our tests on over 100 crystals, our DFT code's and VASP's mean charges of an element differed by 0.01 e in the median, and by about 0.3 e at most, in perchlorates, where our DFT code's match a calculation with all the electrons."}, "notes": ["Sites are numbered by element in the order of the structure's list, and are given only where an element's atoms differ by 0.05 e or more.", "A Bader charge is not an oxidation state: in a salt it's usually smaller, and in an alloy it also counts how the atoms share the space.", "Our own script averages the atoms' charges, and gives any maximum of the density on a bond between two like atoms of a non-metal or metalloid to those atoms.", "The remaining notes are on the crystal's structure and ground state.", "In a crystal of molecules, the gap in r²SCAN+rVV10 was typically 35 to 45% narrower than by G₀W₀ in our tests."], "structure": {"cell": {"a": 5.967, "b": 6.666, "c": 12.956, "alpha": 85.16, "beta": 83.12, "gamma": 83.23}, "sites": [["N", "2i", 0.101, 0.4991, 0.1563], ["H", "2i", 0.06, 0.1391, 0.4101], ["H", "2i", 0.0651, 0.032, 0.7906], ["H", "2i", 0.1408, 0.4489, 0.0824], ["H", "2i", 0.1611, 0.6363, 0.1586], ["H", "2i", 0.1903, 0.0133, 0.1789], ["H", "2i", 0.1914, 0.754, 0.6028], ["H", "2i", 0.1901, 0.4303, 0.739], ["H", "2i", 0.1864, 0.3955, 0.205], ["H", "2i", 0.2022, 0.6366, 0.814], ["H", "2i", 0.2569, 0.7411, 0.3716], ["H", "2i", 0.2845, 0.2341, 0.6049], ["H", "2i", 0.3392, 0.5133, 0.3545], ["H", "2i", 0.399, 0.7839, 0.0192], ["H", "2i", 0.4006, 0.3021, 0.4949], ["H", "2i", 0.4133, 0.8559, 0.8996], ["Mg", "1a", 0, 0, 0], ["Mg", "1g", 0, 0.5, 0.5], ["C", "2i", 0.1476, 0.4859, 0.8162], ["C", "2i", 0.2721, 0.3498, 0.896], ["O", "2i", 0.0406, 0.7348, 0.5855], ["O", "2i", 0.0633, 0.9561, 0.1543], ["O", "2i", 0.154, 0.2745, 0.975], ["O", "2i", 0.2034, 0.608, 0.3684], ["O", "2i", 0.2885, 0.3478, 0.5517], ["O", "2i", 0.2974, 0.0451, 0.7023], ["O", "2i", 0.3062, 0.8367, 0.9618], ["O", "2i", 0.3222, 0.977, 0.3882], ["O", "2i", 0.3915, 0.1487, 0.2162], ["O", "2i", 0.4826, 0.3269, 0.879], ["O", "2i", 0.4699, 0.7284, 0.636], ["S", "2i", 0.4859, 0.0866, 0.3168]], "relaxed_in": "r²SCAN+rVV10", "starting_structure": "a measured one from the Crystallography Open Database"}, "values": {"mean_charges_e": {"N": -1.13, "H": 0.54, "Mg": 1.78, "C": 1.03, "O": -1.35, "S": 4.07}, "charges_of_unlike_sites_e": {"H1": 0.64, "H2": 0.65, "H3": 0.5, "H4": 0.5, "H5": 0.65, "H6": 0.65, "H7": 0.11, "H8": 0.5, "H9": 0.09, "H10": 0.65, "H11": 0.64, "H12": 0.63, "H13": 0.65, "H14": 0.63, "H15": 0.64, "C1": 0.28, "C2": 1.77, "O1": -1.32, "O2": -1.32, "O3": -1.34, "O4": -1.3, "O5": -1.31, "O6": -1.43, "O7": -1.33, "O8": -1.42, "O9": -1.42, "O10": -1.27, "O11": -1.42}, "mean_basin_volumes_Å3": {"N": 11.9, "H": 2.4, "Mg": 4.6, "C": 6.3, "O": 16.8, "S": 3.5}}, "ground_state": {"method": "r²SCAN+rVV10", "program": "our DFT code", "energy_above_hull_meV_per_atom": 35, "magnetic_order": "none"}, "notes_on_the_results": {"notes": ["The remaining notes are on the crystal's structure and ground state.", "Its volume ends 5% smaller than in the measured structure from which it began. The calculation leaves out thermal and zero-point expansion."]}, "run_times": {"this_property": ["Our DFT code, r²SCAN+rVV10 single point with Bader charges (62 atoms, 96 k-points): 47 s on 16 vCPUs (Intel Xeon)."]}}